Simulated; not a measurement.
{"material": "Mo₂C on Ga₂AsP(001)", "family": "semiconductors under one contact", "design": {"semiconductor": "Ga2AsP", "face": "(001)", "contact": "Mo2C"}, "name": "Mo₂C on Ga₂AsP(001)", "semiconductor": "Ga2AsP", "semiconductor_face": "(001)", "contact": "Mo2C", "contact_structure": "ζ-Fe₂N type", "contact_space_group": "Pbcn", "spin": "none, so any magnetic order is left out", "terminating_element": null, "segregated_element": null, "method": "Periodic cells of alternating semiconductor and contact, each with two interfaces and its own orientation of the contact, which takes the strain. The learned potential PET-MAD chose each cell's endings and arrangement. Our DFT code then relaxed all but the semiconductor's middle in r²SCAN (PAW, 480 eV). A barrier joins r²SCAN's Fermi level to the bulk's HSE06 band edges through the electrostatic potential in that middle, with spin–orbit coupling in the valence edge. It and the interface energy are means of the cell's two interfaces. The interface energy is against the bulk semiconductor and the strained contact, whose strain energy is the learned potential's, at the chemical potentials given, which are in the middle of any range that is left free, and against the pure element for any added atoms. That with no reservoir has each cell at the potentials that favour it least, of those that the two crystals allow with the difference between the two mixed elements held as given. A relaxation has settled once its forces are under 0.12 eV/Å and the next step promises under 0.03 eV, or once they are under 0.35 eV/Å and two steps have gained under 0.03 eV.", "check_against_measurements": {"summary": "The calculated electron barriers were compared with 84 published values, for cleanly laid metals and a few silicides on 16 semiconductors, and their difference between two semiconductors under one contact was 0.42 eV off (root mean square), or 0.38 eV without two partly finished cases. Diamond, SiC, GaN and ZnO were then set aside, as their barriers had been 0.6 to 1.2 eV off in separate checks of changing the contact, and on the other eleven it was 0.30 eV off, against 0.58 eV for predicting none, with barriers that were 0.16 eV too low on average, and nearly 0.4 eV on ZnS, ZnTe and CdTe. The difference between two contacts on one III–V crystal was worse than predicting none, and so was that between two nitrides or other such compounds on Si or Ge. On Ge, counting a later comparison, six of the seven contacts that were calculated under 0.35 eV measure 0.49 to 0.60. The ordered alloys, InAs, GaSb, AlSb, AlP, BP, BAs, BeTe, CdSe, the polar faces of CdS, compound contacts on any of these but Si and Ge, hole barriers, interface energies and the effect of changing the face are unchecked.", "properties": {"electron barrier": {"bar": "missed, with an error in a change of 0.42 eV, against a bar of 0.40 and 1.50 for predicting no change, once two partly finished cases are counted", "least_change_taken_as_resolved": "0.45 eV"}}, "failed": {"a barrier's change between two contacts on one III–V crystal": "an error in a change of 0.22 eV, against a bar of 0.40 and 0.17 for predicting no change", "a barrier's change between two nitrides or other such compounds on Si or Ge": "an error in a change of 0.36 eV, against a bar of 0.40 and 0.26 for predicting no change"}}, "notes": ["with one cell, the barrier is that of the arrangement found, and another search could give a different one", "arsenic's chemical potential is against its layers as r²SCAN relaxed them, which lie much further apart than in grey arsenic", "every interface is clean and at 0 K; the search lets the outer 3 to 4 Å of each crystal mix, which for a reactive metal can take up most or all of the contact, as that may be only 11 Å thick", "the search is short and can miss the lowest arrangement, and the barriers have no image lowering or band bending", "the k-mesh is shifted to leave out the zone's centre, so states at a band's very edge aren't sampled; a negative barrier means that the Fermi level lies in the band, and its size is rough", "VASP supplied the band edges' small steps from the k-mesh to the true extrema, and the spin–orbit shift", "the two mixed elements' chemical potentials differ as the energies of formation of GaAs and GaP do, or as nearly as the contact allows", "Ga₂AsP is an ordered crystal, which stands for the alloy with equal parts"], "caution": "Some of these results are doubtful; see the notes after them.", "electron_barrier_eV": 1.07, "hole_barrier_eV": 0.74, "hse06_band_gap_eV": 1.81, "interface_energy_J_per_m2": 1.79, "interface_energy_with_no_reservoir_J_per_m2": 2.13, "values_are": "means over the cells", "cells_without_a_result": 0, "barrier_standard_error_eV": 0.17, "barrier_standard_error_is": "from the difference between a cell's two interfaces", "chemical_potentials_against_the_elements_eV": {"Ga": -0.44, "As": -0.44, "P": -0.59, "Mo": -0.13, "C": -0.26}, "cells": [{"contact_face": "(011)", "contact_strains_percent": [1.0, -5.4], "area_angstrom2": 108.1, "formula": "C30As36Ga63Mo69P35", "electron_barrier_eV": 1.07, "hole_barrier_eV": 0.74, "interface_energy_J_per_m2": 1.79, "rough_electron_barriers_at_the_semiconductors_upper_and_lower_faces_from_the_field_in_its_middle_eV": [0.9, 1.24], "k_mesh": [4, 2, 1], "largest_force_eV_per_angstrom": 0.067, "relaxation_settled": true, "thickest_mixed_layer_angstrom": 0.0, "contact_atoms": 99, "contact_atoms_over_3.6_angstrom_from_the_semiconductors": 59, "structure_from_the_learned_potential": {"lattice_angstrom": [[3.93, 7.861, 0.0], [-11.791, 3.931, 0.0], [-3.875, 2.565, 38.383]], "species": ["Mo", "Mo", "Mo", "C", "C", "C", "Mo", "Mo", "Mo", "Mo", "Mo", "Mo", "C", "C", "Mo", "C", "Mo", "Mo", "Mo", "Mo", "Mo", "C", "C", "Mo", "Mo", "Mo", "Mo", "Mo", "Mo", "P", "P", "P", "P", "P", "P", "P", "Ga", "Ga", "Ga", "Ga", "Ga", "Ga", "Ga", "As", "As", "As", "As", "As", "As", "As", "Ga", "Ga", "Ga", "Ga", "Ga", "Ga", "Ga", "P", "P", "P", "P", "P", "P", "P", "Ga", "Ga", "Ga", "Ga", "Ga", "Ga", "Ga", "As", "As", "As", "As", "As", "As", "As", "Ga", "Ga", "Ga", "Ga", "Ga", "Ga", "Ga", "P", "P", "P", "P", "P", "P", "P", "Ga", "Ga", "Ga", "Ga", "Ga", "Ga", "Ga", "As", "As", "As", "As", "As", "As", "As", "Ga", "Ga", "Ga", "Ga", "Ga", "Ga", "Ga", "P", "P", "P", "P", "P", "P", "P", "Ga", "Ga", "Ga", "Ga", "Ga", "Ga", "Ga", "As", "As", "As", "As", "As", "As", "As", "Ga", "Ga", "Ga", "Ga", "Ga", "Ga", "Ga", "P", "P", "P", "P", "P", "P", "P", "Ga", "Ga", "Ga", "Ga", "Ga", "Ga", "Ga", "As", "As", "As", "As", "As", "As", "As", "As", "Mo", "Mo", "Mo", "C", "Mo", "Mo", "Mo", "Mo", "Mo", "Mo", "C", "C", "C", "Mo", "Mo", "Mo", "Mo", "Mo", "Mo", "C", "C", "C", "Mo", "Mo", "Mo", "Mo", "Mo", "Mo", "C", "C", "C", "Mo", "Mo", "Mo", "Mo", "Mo", "Mo", "C", "C", "C", "Mo", "Mo", "Mo", "Mo", "Mo", "Mo", "C", "C", "C", "Mo", "Mo", "Mo", "Mo", "Mo", "Mo", "C", "C", "C", "Mo", "Mo", "Mo", "Mo", "Mo", "Mo", "C", "C", "C", "Mo", "Mo", "Mo"], "cartesian_positions_angstrom": [[-2.403, 5.144, -16.567], [-5.066, 9.093, -16.532], [0.259, 1.203, -16.513], [1.054, 3.051, -16.227], [-8.177, 3.059, -16.211], [-1.569, 6.975, -16.189], [-0.85, 8.871, -15.968], [-7.397, 4.909, -15.95], [1.803, 4.932, -15.966], [-4.702, 3.762, -15.674], [-7.326, 7.687, -15.638], [1.753, 7.677, -15.63], [-1.397, 1.711, -15.31], [-3.964, 5.614, -15.153], [-0.594, 3.624, -15.074], [-6.768, 9.569, -15.014], [-9.852, 3.559, -15.017], [-3.213, 7.498, -14.907], [-0.409, 6.345, -14.606], [-6.92, 2.454, -14.56], [-9.594, 6.32, -14.469], [-7.644, 6.141, -14.232], [-4.958, 2.164, -14.246], [-8.66, 9.828, -14.029], [-2.998, 2.155, -14.02], [-5.709, 5.928, -13.976], [-5.232, 8.872, -13.804], [-2.67, 4.865, -13.704], [-0.356, 0.99, -13.659], [1.485, 7.592, -13.103], [-9.836, 4.493, -12.812], [-1.094, 3.178, -12.722], [-2.161, 7.055, -12.697], [-6.343, 3.939, -12.618], [-9.563, 8.002, -12.592], [-5.89, 7.395, -12.096], [-4.154, 3.924, -11.615], [-0.208, 7.744, -11.383], [-0.008, 0.193, -11.19], [-8.09, 4.085, -11.139], [0.375, 3.94, -11.083], [-7.884, 7.867, -11.002], [-3.848, 7.744, -11.027], [-3.967, 1.964, -10.021], [-3.947, 9.859, -9.801], [0.008, 5.917, -9.77], [-7.829, 9.95, -9.769], [-3.922, 5.694, -9.751], [0.094, 2.018, -9.606], [-7.924, 5.915, -9.569], [-5.852, 1.969, -8.407], [-2.038, 1.982, -8.415], [1.978, 5.971, -8.326], [-1.967, 5.841, -8.315], [-5.875, 9.818, -8.305], [-5.858, 5.852, -8.285], [-9.824, 5.896, -8.117], [-9.82, 3.888, -6.904], [1.967, 4.001, -6.931], [-5.885, 3.883, -6.961], [-5.895, 7.845, -6.964], [1.952, 7.914, -6.978], [-1.976, 3.896, -6.967], [-1.965, 7.858, -7.007], [-7.861, 3.931, -5.61], [-7.861, 7.862, -5.61], [-3.93, 3.931, -5.61], [-3.93, 7.862, -5.61], [0.0, 0.0, -5.61], [0.0, 3.931, -5.61], [0.0, 7.862, -5.61], [-7.861, 5.896, -4.171], [-7.861, 9.827, -4.171], [-3.93, 5.896, -4.171], [-3.93, 9.827, -4.171], [0.0, 1.965, -4.171], [0.0, 5.896, -4.171], [-3.93, 1.965, -4.171], [-9.826, 5.896, -2.731], [1.965, 5.896, -2.731], [-5.896, 5.896, -2.731], [-5.896, 9.827, -2.731], [-1.965, 1.965, -2.731], [-1.965, 5.896, -2.731], [-1.965, 9.827, -2.731], [-9.826, 3.931, -1.39], [1.965, 3.931, -1.39], [-5.896, 3.931, -1.39], [-5.896, 7.862, -1.39], [1.965, 7.862, -1.39], [-1.965, 3.931, -1.39], [-1.965, 7.862, -1.39], [-7.861, 3.931, -0.048], [-7.861, 7.862, -0.048], [-3.93, 3.931, -0.048], [-3.93, 7.862, -0.048], [0.0, 0.0, -0.048], [0.0, 3.931, -0.048], [0.0, 7.862, -0.048], [-7.861, 5.896, 1.39], [-7.861, 9.827, 1.39], [-3.93, 5.896, 1.39], [-3.93, 9.827, 1.39], [0.0, 1.965, 1.39], [0.0, 5.896, 1.39], [-3.93, 1.965, 1.39], [-9.826, 5.896, 2.83], [1.965, 5.896, 2.83], [-5.896, 5.896, 2.83], [-5.896, 9.827, 2.83], [-1.965, 1.965, 2.83], [-1.965, 5.896, 2.83], [-1.965, 9.827, 2.83], [-9.826, 3.931, 4.172], [1.965, 3.931, 4.172], [-5.896, 3.931, 4.172], [-5.896, 7.862, 4.172], [1.965, 7.862, 4.172], [-1.965, 3.931, 4.172], [-1.965, 7.862, 4.172], [-7.861, 3.931, 5.513], [-7.861, 7.862, 5.513], [-3.93, 3.931, 5.513], [-3.93, 7.862, 5.513], [0.0, 0.0, 5.513], [0.0, 3.931, 5.513], [0.0, 7.862, 5.513], [-7.845, 5.884, 6.924], [-7.877, 9.844, 6.93], [-3.91, 5.89, 6.972], [-3.929, 9.811, 6.948], [-0.011, 1.977, 6.963], [-0.018, 5.906, 6.987], [-3.93, 1.955, 6.988], [-9.799, 5.896, 8.336], [-5.913, 9.788, 8.336], [-5.898, 5.878, 8.363], [1.974, 6.013, 8.384], [-1.985, 9.775, 8.411], [-1.958, 2.008, 8.436], [-1.974, 5.859, 8.461], [-9.715, 7.928, 9.598], [-9.848, 3.889, 9.648], [-5.895, 3.912, 9.7], [-5.957, 7.838, 9.711], [-2.032, 7.814, 9.837], [1.953, 7.955, 9.853], [-1.992, 3.911, 9.886], [0.183, 3.915, 10.948], [-7.881, 3.817, 10.956], [-7.877, 7.917, 11.106], [-4.07, 7.85, 11.124], [-11.724, 3.924, 11.126], [-0.079, 7.813, 11.197], [-4.08, 3.806, 11.257], [0.745, 1.996, 12.396], [0.552, 5.812, 12.411], [-8.278, 5.772, 12.407], [-4.102, 9.841, 12.52], [-7.631, 9.877, 12.774], [-4.986, 6.135, 12.798], [-0.678, 9.259, 13.22], [-2.061, 4.431, 13.264], [-4.456, 3.782, 13.807], [-7.049, 7.356, 13.972], [2.06, 7.051, 14.008], [-1.211, 1.04, 14.025], [-5.69, 10.539, 14.388], [-0.419, 2.853, 14.484], [-3.068, 6.655, 14.508], [-9.605, 5.846, 14.604], [-2.82, 9.732, 14.666], [-0.516, 5.82, 14.718], [-6.184, 3.782, 14.967], [-8.817, 7.646, 15.013], [0.39, 7.557, 15.14], [-2.831, 1.57, 15.283], [-5.523, 5.688, 15.383], [-8.05, 9.519, 15.384], [-2.725, 4.409, 15.83], [-0.073, 0.521, 15.814], [-5.268, 8.49, 15.813], [-9.754, 4.212, 15.858], [-3.208, 8.151, 15.956], [-0.608, 4.272, 16.069], [-7.707, 4.093, 16.331], [1.464, 4.1, 16.379], [-1.172, 8.03, 16.432], [-7.662, 6.887, 16.714], [-5.038, 2.958, 16.708], [1.511, 6.86, 16.791], [-8.188, 10.693, 17.111], [-2.976, 2.759, 17.057], [-5.587, 6.827, 17.106], [-6.11, 10.579, 17.368], [-0.894, 2.648, 17.378], [-3.506, 6.609, 17.372], [-3.447, 9.401, 17.735], [-10.003, 5.455, 17.718], [-0.814, 5.427, 17.844], [-9.245, 7.326, 18.046], [-0.068, 7.306, 18.104], [-6.619, 3.411, 18.024], [-8.439, 9.166, 18.475], [-3.212, 1.3, 18.469], [-5.827, 5.253, 18.442], [-5.833, 8.052, 18.734], [3.349, 8.018, 18.747], [-3.217, 4.071, 18.708], [-5.039, 9.891, 19.101], [0.211, 1.999, 19.096], [-2.433, 5.921, 19.103], [0.976, 3.863, 19.377], [-1.665, 7.795, 19.377], [-8.196, 3.885, 19.332], [-8.134, 6.662, 19.747], [1.054, 6.656, 19.798], [-5.5, 2.728, 19.73], [3.128, 6.5, 20.142], [-3.438, 2.569, 20.129], [-6.061, 6.507, 20.1], [-6.608, 10.307, 20.512], [-1.372, 2.441, 20.458], [-3.988, 6.366, 20.436], [-10.499, 5.2, 20.783], [-1.314, 5.191, 20.778], [-3.924, 9.133, 20.76], [0.784, 5.072, 21.093], [-1.85, 9.035, 21.066], [-8.411, 5.082, 21.046], [-8.928, 8.851, 21.485], [0.221, 8.838, 21.474], [-6.331, 4.916, 21.423]]}, "structure_relaxed_in_r2scan": {"lattice_angstrom": [[3.93, 7.861, 0.0], [-11.791, 3.931, 0.0], [-3.847, 2.572, 38.358]], "species": ["Mo", "Mo", "Mo", "C", "C", "C", "Mo", "Mo", "Mo", "Mo", "Mo", "Mo", "C", "C", "Mo", "C", "Mo", "Mo", "Mo", "Mo", "Mo", "C", "C", "Mo", "Mo", "Mo", "Mo", "Mo", "Mo", "P", "P", "P", "P", "P", "P", "P", "Ga", "Ga", "Ga", "Ga", "Ga", "Ga", "Ga", "As", "As", "As", "As", "As", "As", "As", "Ga", "Ga", "Ga", "Ga", "Ga", "Ga", "Ga", "P", "P", "P", "P", "P", "P", "P", "Ga", "Ga", "Ga", "Ga", "Ga", "Ga", "Ga", "As", "As", "As", "As", "As", "As", "As", "Ga", "Ga", "Ga", "Ga", "Ga", "Ga", "Ga", "P", "P", "P", "P", "P", "P", "P", "Ga", "Ga", "Ga", "Ga", "Ga", "Ga", "Ga", "As", "As", "As", "As", "As", "As", "As", "Ga", "Ga", "Ga", "Ga", "Ga", "Ga", "Ga", "P", "P", "P", "P", "P", "P", "P", "Ga", "Ga", "Ga", "Ga", "Ga", "Ga", "Ga", "As", "As", "As", "As", "As", "As", "As", "Ga", "Ga", "Ga", "Ga", "Ga", "Ga", "Ga", "P", "P", "P", "P", "P", "P", "P", "Ga", "Ga", "Ga", "Ga", "Ga", "Ga", "Ga", "As", "As", "As", "As", "As", "As", "As", "As", "Mo", "Mo", "Mo", "C", "Mo", "Mo", "Mo", "Mo", "Mo", "Mo", "C", "C", "C", "Mo", "Mo", "Mo", "Mo", "Mo", "Mo", "C", "C", "C", "Mo", "Mo", "Mo", "Mo", "Mo", "Mo", "C", "C", "C", "Mo", "Mo", "Mo", "Mo", "Mo", "Mo", "C", "C", "C", "Mo", "Mo", "Mo", "Mo", "Mo", "Mo", "C", "C", "C", "Mo", "Mo", "Mo", "Mo", "Mo", "Mo", "C", "C", "C", "Mo", "Mo", "Mo", "Mo", "Mo", "Mo", "C", "C", "C", "Mo", "Mo", "Mo"], "cartesian_positions_angstrom": [[-2.386, 5.131, -16.534], [-5.036, 9.068, -16.497], [0.237, 1.202, -16.506], [1.055, 3.053, -16.184], [-8.208, 3.062, -16.183], [-1.595, 6.973, -16.197], [-0.826, 8.833, -15.964], [-7.404, 4.898, -15.91], [1.812, 4.938, -15.919], [-4.718, 3.726, -15.648], [-7.322, 7.66, -15.63], [1.742, 7.71, -15.64], [-1.41, 1.734, -15.293], [-3.989, 5.588, -15.146], [-0.614, 3.647, -15.085], [-6.758, 9.536, -15.015], [-9.934, 3.562, -15.032], [-3.234, 7.467, -14.926], [-0.451, 6.327, -14.596], [-6.918, 2.469, -14.537], [-9.584, 6.294, -14.452], [-7.641, 6.141, -14.18], [-4.971, 2.096, -14.205], [-8.656, 9.821, -14.04], [-3.012, 2.136, -13.996], [-5.7, 5.921, -13.941], [-5.215, 8.892, -13.796], [-2.71, 4.795, -13.715], [-0.386, 0.955, -13.658], [1.478, 7.552, -13.108], [-9.874, 4.44, -12.793], [-1.081, 3.179, -12.72], [-2.119, 7.005, -12.707], [-6.386, 3.927, -12.601], [-9.529, 7.987, -12.576], [-5.881, 7.435, -12.086], [-4.189, 3.962, -11.617], [-0.191, 7.779, -11.381], [0.018, 0.189, -11.161], [-8.131, 4.057, -11.122], [0.395, 3.942, -11.088], [-7.87, 7.879, -10.971], [-3.8, 7.748, -11.053], [-3.973, 1.998, -10.002], [-3.945, 9.849, -9.785], [0.005, 5.924, -9.771], [-7.832, 9.957, -9.744], [-3.932, 5.709, -9.743], [0.098, 2.029, -9.595], [-7.917, 5.904, -9.566], [-5.854, 1.981, -8.386], [-2.035, 1.995, -8.4], [1.968, 5.977, -8.313], [-1.974, 5.848, -8.308], [-5.874, 9.815, -8.291], [-5.858, 5.864, -8.27], [-9.819, 5.901, -8.111], [-9.816, 3.893, -6.9], [1.967, 4.005, -6.926], [-5.886, 3.898, -6.948], [-5.898, 7.853, -6.951], [1.954, 7.919, -6.972], [-1.972, 3.906, -6.959], [-1.966, 7.862, -7.001], [-7.861, 3.931, -5.61], [-7.861, 7.862, -5.61], [-3.93, 3.931, -5.61], [-3.93, 7.862, -5.61], [0.0, 0.0, -5.61], [0.0, 3.931, -5.61], [0.0, 7.862, -5.61], [-7.861, 5.896, -4.171], [-7.861, 9.827, -4.171], [-3.93, 5.896, -4.171], [-3.93, 9.827, -4.171], [0.0, 1.965, -4.171], [0.0, 5.896, -4.171], [-3.93, 1.965, -4.171], [-9.826, 5.896, -2.731], [1.965, 5.896, -2.731], [-5.896, 5.896, -2.731], [-5.896, 9.827, -2.731], [-1.965, 1.965, -2.731], [-1.965, 5.896, -2.731], [-1.965, 9.827, -2.731], [-9.826, 3.931, -1.39], [1.965, 3.931, -1.39], [-5.896, 3.931, -1.39], [-5.896, 7.862, -1.39], [1.965, 7.862, -1.39], [-1.965, 3.931, -1.39], [-1.965, 7.862, -1.39], [-7.861, 3.931, -0.048], [-7.861, 7.862, -0.048], [-3.93, 3.931, -0.048], [-3.93, 7.862, -0.048], [0.0, 0.0, -0.048], [0.0, 3.931, -0.048], [0.0, 7.862, -0.048], [-7.861, 5.896, 1.39], [-7.861, 9.827, 1.39], [-3.93, 5.896, 1.39], [-3.93, 9.827, 1.39], [0.0, 1.965, 1.39], [0.0, 5.896, 1.39], [-3.93, 1.965, 1.39], [-9.826, 5.896, 2.83], [1.965, 5.896, 2.83], [-5.896, 5.896, 2.83], [-5.896, 9.827, 2.83], [-1.965, 1.965, 2.83], [-1.965, 5.896, 2.83], [-1.965, 9.827, 2.83], [-9.826, 3.931, 4.172], [1.965, 3.931, 4.172], [-5.896, 3.931, 4.172], [-5.896, 7.862, 4.172], [1.965, 7.862, 4.172], [-1.965, 3.931, 4.172], [-1.965, 7.862, 4.172], [-7.861, 3.931, 5.513], [-7.861, 7.862, 5.513], [-3.93, 3.931, 5.513], [-3.93, 7.862, 5.513], [0.0, 0.0, 5.513], [0.0, 3.931, 5.513], [0.0, 7.862, 5.513], [-7.846, 5.89, 6.923], [-7.877, 9.843, 6.925], [-3.903, 5.895, 6.961], [-3.924, 9.812, 6.943], [-0.011, 1.979, 6.959], [-0.018, 5.907, 6.981], [-3.927, 1.955, 6.979], [-9.802, 5.911, 8.343], [-5.911, 9.792, 8.332], [-5.887, 5.895, 8.353], [1.972, 6.015, 8.383], [-1.98, 9.779, 8.41], [-1.96, 2.007, 8.434], [-1.973, 5.866, 8.464], [-9.717, 7.941, 9.61], [-9.842, 3.896, 9.629], [-5.894, 3.93, 9.675], [-5.933, 7.847, 9.704], [-2.019, 7.823, 9.829], [1.959, 7.951, 9.841], [-2.006, 3.913, 9.866], [0.154, 3.927, 10.937], [-7.878, 3.871, 10.938], [-7.855, 7.955, 11.1], [-4.04, 7.883, 11.14], [-11.709, 3.939, 11.101], [-0.062, 7.852, 11.204], [-4.105, 3.793, 11.25], [0.749, 2.004, 12.372], [0.544, 5.819, 12.406], [-8.406, 5.818, 12.386], [-4.087, 9.9, 12.475], [-7.615, 9.879, 12.744], [-5.026, 6.17, 12.774], [-0.665, 9.263, 13.214], [-2.061, 4.464, 13.227], [-4.456, 3.769, 13.831], [-7.063, 7.354, 13.985], [2.054, 7.042, 14.008], [-1.254, 1.025, 14.039], [-5.701, 10.472, 14.391], [-0.449, 2.849, 14.484], [-3.103, 6.612, 14.507], [-9.636, 5.832, 14.682], [-2.832, 9.71, 14.656], [-0.532, 5.818, 14.734], [-6.174, 3.775, 14.953], [-8.83, 7.648, 15.015], [0.362, 7.557, 15.146], [-2.834, 1.551, 15.303], [-5.568, 5.72, 15.364], [-8.076, 9.512, 15.366], [-2.714, 4.379, 15.795], [-0.085, 0.518, 15.842], [-5.27, 8.505, 15.829], [-9.774, 4.154, 15.844], [-3.202, 8.137, 15.953], [-0.622, 4.256, 16.052], [-7.708, 4.088, 16.335], [1.463, 4.08, 16.392], [-1.175, 8.045, 16.475], [-7.69, 6.853, 16.705], [-5.044, 2.944, 16.682], [1.516, 6.836, 16.764], [-8.206, 10.673, 17.116], [-2.976, 2.767, 17.064], [-5.594, 6.824, 17.107], [-6.131, 10.555, 17.356], [-0.887, 2.658, 17.396], [-3.512, 6.566, 17.347], [-3.448, 9.377, 17.747], [-9.98, 5.425, 17.738], [-0.784, 5.41, 17.847], [-9.262, 7.32, 18.05], [-0.056, 7.287, 18.108], [-6.628, 3.4, 18.015], [-8.399, 9.136, 18.495], [-3.175, 1.277, 18.47], [-5.809, 5.242, 18.444], [-5.855, 8.06, 18.73], [3.35, 8.025, 18.737], [-3.215, 4.076, 18.711], [-5.04, 9.883, 19.106], [0.223, 1.984, 19.102], [-2.404, 5.915, 19.099], [0.984, 3.848, 19.39], [-1.679, 7.8, 19.318], [-8.21, 3.881, 19.317], [-8.137, 6.672, 19.779], [1.06, 6.66, 19.816], [-5.499, 2.728, 19.725], [3.123, 6.498, 20.139], [-3.442, 2.567, 20.121], [-6.052, 6.502, 20.084], [-6.614, 10.319, 20.52], [-1.37, 2.448, 20.465], [-3.969, 6.372, 20.445], [-10.479, 5.194, 20.772], [-1.291, 5.192, 20.783], [-3.912, 9.114, 20.727], [0.796, 5.058, 21.087], [-1.835, 9.022, 21.056], [-8.384, 5.073, 21.044], [-8.912, 8.82, 21.462], [0.239, 8.807, 21.413], [-6.314, 4.9, 21.383]]}}], "notes_on_the_results": {"notes": ["in cell 1 the two interfaces together are rich in the semiconductor's anions, as the search could choose among a face's endings and add atoms; a real contact with fewer to draw on could have another barrier", "the search could add or remove atoms at the chemical potentials given, as if from a reservoir, and the interface energy includes what that gained; had the two crystals been their only source, with pure elements left over or the alloy's proportions shifted, the same cells would give 2.13 J/m², or less if those elements reacted in turn", "along (001) this ordered alloy is a stack of pure planes, and the search tried only three of each face's four endings, so which parent compound's layer meets the contact, and a surplus of up to a plane, may come from that limit or from only a slight preference"]}, "run_times": ["structure search with the learned potential PET-MAD (233 atoms): 1,380 s on 16 vCPUs (AMD EPYC).", "r²SCAN relaxation in our DFT code (233 atoms): 200 s on 60 vCPUs (AMD EPYC).", "r²SCAN single point in our DFT code (233 atoms): 448 s on 60 vCPUs (AMD EPYC)."]}